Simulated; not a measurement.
{"formula": "Nb0.5Zr0.5B2", "space_group": "P6/mmm", "property": "random alloy", "of": {"alloy": "Nb1-xZrxB2", "x": 0.5}, "method": {"name": "r²SCAN on a special quasirandom cell of 60 atoms, at 0 K and without the entropy of mixing", "program": "The DFT code, and icet 4.0 for the arrangement", "known_error": "We have no test on such alloys, and in our tests on eight alloys of two metals, the mixing energy missed the measured or fitted one by 17 meV per atom on average, and by 48 in Cu–Au."}, "notes": ["Neither end member was found to have moments, and the cell was calculated without spin.", "The distances are means over each shared site's 12 nearest atoms."], "values": {"mixing_energy_meV_per_atom": 3.7, "interaction_parameter_eV_per_shared_site": 0.044, "formation_energy_eV_per_atom": -0.905, "density_g_per_cm3": 6.47, "volume_Å3_per_atom": 9.73, "volume_above_vegards_law_percent": -0.2, "mean_nearest_neighbour_distances_Å": {"Nb–B": 2.49, "Zr–B": 2.5}}, "structure": {"cell": {"a": 3.132, "c": 3.437}, "sites": [[{"Nb": 0.5, "Zr": 0.5}, "1a", 0, 0, 0], ["B", "2d", "1/3", "2/3", 0.5]], "relaxed_in": "r²SCAN", "starting_structure": "one between the relaxed NbB2 and ZrB2, both begun in the structure of NbB2, which is a calculated one from the Materials Project"}, "ground_state": {"method": "r²SCAN", "program": "dft", "energy_above_hull_meV_per_atom": 9}, "notes_on_the_results": {"notes": ["Among measured and predicted phases the hull is of ZrNbB4 (P6/mmm), and lies 5 meV per atom below the end members in this structure, from which the mixing energy is taken.", "The mixing energy takes the end members on the cell's own k-points, and would be 3.6 meV per atom with them on their usual meshes. In our tests on small cells of metals, the k-points left errors of up to 4 meV per atom in the mixing energy.", "The structure is the supercell's average, in NbB2's symmetry, and the atoms lie up to 0.04 Å from its sites. A learned potential took the relaxation's first steps, and DFT finished it.", "The formation energy is relative to bcc Nb, ω-Zr (lower in r²SCAN than its usual form) and α-rhombohedral B.", "The crystal lies 9 meV per atom above another structure of this formula, one from the Materials Project in space group P6/mmm. That structure has a formation energy of −0.914 eV per atom and 9.7 Å³ per atom, and is listed with 6 atoms in its primitive cell. On its own mesh of k-points, that structure's gap is zero in r²SCAN."]}, "run_times": {"this_property": ["r²SCAN single point, 10 runs (3 atoms): from 2 s (11×11×11 k-mesh, light settings) to 33 s (3,600 k-points) on 4 vCPUs (AMD EPYC), summing to 87 s.", "r²SCAN single point (60 atoms, 180 k-points): 2.4 min on 16 vCPUs (AMD EPYC).", "r²SCAN relaxation, 4 runs (3 atoms): from 4 s (1,584 k-points, 6 steps) to 19 s (8,379 k-points, 6 steps) on 4 vCPUs (AMD EPYC), summing to 39 s.", "r²SCAN relaxation (60 atoms, 80 k-points, 5 steps): 1.7 min on 16 vCPUs (AMD EPYC).", "r²SCAN single point with band energies, 2 runs (3 atoms): 6 s (2,028 k-points, bands at 540 k-points) and 7 s (1,584 k-points, bands at 500 k-points) on 4 vCPUs (AMD EPYC).", "The learned potential PET-MAD, first guess at the structure, which DFT may not use (3 atoms): 11 s on 4 vCPUs (Intel Xeon).", "The learned potential PET-MAD, relaxations of the shaken end members, with the choice of their supercell (60 atoms): 20 s on 4 vCPUs (Intel Xeon).", "icet and the learned potential PET-MAD, search for a special quasirandom structure, and its relaxation to start DFT from (60 atoms): 19 s on 4 vCPUs (Intel Xeon).", "Together these used 77 vCPU-minutes.", "Its runs, timed or not, include those on its pure end members."]}}